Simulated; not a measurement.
{"formula": "Sr4Cu", "space_group": "Pm-3m", "property": "electric field gradients and quadrupole couplings", "method": {"name": "r²SCAN", "program": "dft", "known_error": "These runs use the DFT code's usual PAW data, as the ground state did."}, "notes": ["The gradients are for atoms at rest. Vzz is the tensor's principal value of largest size. A coupling is the size of eQVzz/h, for the isotope's tabulated quadrupole moment Q (Stone, IAEA, INDC(NDS)-0833, 2021). A site's number counts its element's sites in the structure's order.", "The gradients are those of the magnetic state, whose order, uneven filling of the orbitals or slight distortion can give a site a gradient or an asymmetry that the structure's symmetry forbids. Where it makes a site's atoms differ, the largest is given. An NQR line leaves out the hyperfine field of that order, which would split it."], "caution": "The crystal's structure or ground state is in some doubt; see the notes after the results.", "structure": {"cell": {"a": 6.17}, "sites": [["Sr", "1a", 0, 0, 0], ["Sr", "3c", 0, 0.5, 0.5], ["Cu", "1b", 0.5, 0.5, 0.5]], "relaxed_in": "r²SCAN", "starting_structure": "a calculated one from the Alexandria database"}, "values": {"sites": {"Sr1": {"Vzz_1e21_V_per_m2": 0.0}, "Sr2": {"Vzz_1e21_V_per_m2": -5.9, "asymmetry": 0.0, "Vzz_axis": "along ⟨100⟩ (towards a neighbouring Cu)", "isotope": "87Sr", "quadrupole_coupling_size_MHz": 43.5, "highest_NQR_line_MHz": 7.25}, "Cu": {"Vzz_1e21_V_per_m2": 0.0}}}, "ground_state": {"method": "r²SCAN", "program": "dft", "energy_above_hull_meV_per_atom": null, "magnetic_order": "ferromagnetic"}, "notes_on_the_results": {"notes": ["The remaining notes are on the crystal's structure and ground state.", "DFT often gives a metal weak moments that the real one lacks, so this one's may not be real.", "We don't give the energy above the hull, which is in doubt."]}, "run_times": {"this_property": ["r²SCAN single point with electric field gradients (5 atoms, 13×13×13 k-mesh, spin-polarised): 78 s on 4 vCPUs (Intel Xeon).", "r²SCAN single point with electric field gradients on a coarser k-mesh as a check (5 atoms, 864 k-points, spin-polarised): 2.0 min on 4 vCPUs (Intel Xeon).", "Together these used 13 vCPU-minutes."]}}